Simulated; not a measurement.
{"what": "the N 1s, Mo 3d, Si 2p and O 1s XPS lines at a defect", "defect": "N in place of O", "place": "1.5 Å from the electrode's outer plane at interface 1", "stack": "amorphous SiO₂ between Mo(110) electrodes with 1.8 more O per nm²", "series": ["XPS lines: Impurities in place of O at interface 1, in a stack of amorphous SiO₂ between Mo(110) electrodes with 1.8 more O per nm², by the element", "XPS lines: N in place of O at the interface, for amorphous SiO₂ between electrodes, by the electrode"], "model": "The clean cell has 210 atoms and an area of 112 Å², with sides of 10.3 and 10.9 Å. It repeats the electrode and the oxide with no vacuum, so it's a shorted capacitor with two interfaces, whose outer planes of metal are 19.5 Å apart. The electrode is 5 atomic planes of bcc Mo(110). It has r²SCAN's lattice. The oxide has 2 O atoms beyond its formula for each interface. The learned potential PET-MAD melted the oxide and cooled it over 19 ps to its bulk's density, with springs that kept the electrode whole, the silica fully bonded and the layers from mixing. r²SCAN took the lowest of 2 such stacks, tried 14 local disturbances on it (none of the last round lowered it by over 0.06 eV), and relaxed its atoms and period. It is one model, and a real interface has many structures. A barrier comes from a straight line through the oxide's inner potentials, extended towards the metal, though in a glass they can bend. ", "method": "XPS binding energies by ΔSCF in VASP 6.6.1, with plane waves to 420 eV and PAW potentials, in the meta-GGA r²SCAN, the meta-GGA LAK and the GGA PBEsol, each self-consistent. A binding energy is the total energy with one core electron taken from one atom, less the ground state's, with the atoms held. The valence electrons relax about the hole. The hole is spherical and has no spin, and the other core electrons are frozen, so there are no multiplets, spin–orbit splittings, satellites or widths. The structures were relaxed beforehand in our DFT code's r²SCAN. The runs have the one k-point (¼, ¼, 0), 0.2 eV of Gaussian smearing and no spin. The electron goes to the Fermi level, so the cell stays neutral. The hole's periodic images are removed by this study's own model of a Gaussian charge between grounded plates, with the oxide's calculated optical permittivity. The metal's electrons screen the hole, partly on its own atom, whose gain is counted in the bands within about 1 eV of the Fermi level. Holes are made only in the metal and within about 5.5 Å of it, since in so small a cell a further one and its images can pull the oxide's conduction band down to the Fermi level. The defect has the lowest form that a search found near its site, from starts that were built by rule or proposed by learned potentials. It's named as it was built, and its bonds show what it became. Only a few of the added and near atoms have a hole. Most near ones were picked for a bond to an added atom or for the largest change of their potential in our DFT code, so they aren't typical. The Fermi level sets its charge. Its own images are removed by that model too, with the static permittivity and a charge that is fitted to the far atoms' levels. The PAW files are Mo_sv, N, O and Si_GW. Where mixing didn't settle, a run went on by direct minimisation, and any error from FEXCP is that first try's.", "known_errors": "Against measurements, this study's HSE06 values (r²SCAN's at metals) were off on average by 0.32 eV (28.4%) in 55 shifts of atoms at interfaces or defects (with the right sign in 50 of the 51 of 0.3 eV or more), 0.33 eV (12.1%) in 16 shifts between layers (with the right sign in 16 of the 16 of 0.3 eV or more) and 0.42 eV (42% of a typical shift of 1 eV) in 38 lines counted from another element's or from a metal's Fermi level. Our marks are 25% with nine right signs in ten for each of the first two groups, and 0.5 eV for the third. By those, the first misses. Without GeO₂'s values, whose miss led us to change Ge's PAW file, the first group was 0.29 eV (26.6%) off, and the first misses. 49 more measured values have no calculated one. A measured peak's assignment to a bonding is itself often inferred, and some were measured on another shell, as Ga's and Ge's 3d. Of the shifts in the first two groups, Si's 36 were 0.20 eV (10.8%) off; O's 12 were 0.50 eV (32.1%) off. As a test of the frozen core, HSE06's shifts between gas molecules were set against all-electron ΔSCF in PySCF: N 1s was, on average over 5 shifts, 0.07 eV (2%) off; Mo 3d was, in one shift, 0.33 eV (7%) too large; Si 2p was, on average over 5 shifts, 0.26 eV (12%) too large; O 1s was, on average over 15 shifts, 0.02 eV (1%) off. The oxide's binding energies include this model's interface dipole, and are probably too high: against 18 measurements, such stacks' barriers for electrons in our DFT code's HSE06 were 0.8 eV off on average (25%) with oxidised interfaces and 1.3 eV (42%) with stoichiometric ones, mostly too low. In r²SCAN, in two stacks on Ru, a 4 × 4 mesh of k-points lowered the metal's line by 0.12 to 0.13 eV, which can be most of a metal atom's shift, and six of the oxide's by up to 0.06 eV (6% of a shift of 1 eV). In four stacks, twice the area moved eight of the oxide's lines by −0.07 to +0.12 eV. It raised most those whose hole draws part of an electron into the oxide, as happens where the barrier is low. ", "conventions": "A shift is positive where the binding energy is higher, and counts from a layer's mean line in the clean stack: Mo 3d from that of the electrode and Si 2p and O 1s from that of the amorphous SiO₂. A mean line is that of the layer's regular inner atoms, with their mean initial state and the mean screening of up to three of them. In the oxide they are those 3 to 5.5 Å from the metal, which screens them more than it would a thick film, and so unevenly that this zero is uncertain by a few tenths of an eV. A shift's initial-state part is that of the core's Kohn–Sham level in the ground state, and its final-state part is the rest, which comes from how the hole is screened. Each binding energy is calculated as a difference from the same line in a gas, and put on an absolute scale by the measured N 1s at 405.56 eV in NH₃ (as given in Huang, J. Chem. Theory Comput., 20, 7990, 2024), Mo 3d₅/₂ at 233.9 eV in Mo(C₅H₅)₂H₂ (as given in Wiebelhaus, Inorg. Chem.), Si 2p at 107.3 eV in SiH₄ (as given in Ozaki, arXiv:1607.05544, 2016) and O 1s at 539.9 eV in H₂O (as given in Huang, J. Chem. Theory Comput., 20, 7990, 2024). A shift uses no measured value. Bader charges are our DFT code's, in r²SCAN, without the hole. Atoms keep their numbers in the clean stack. A depth counts from the plane that divides two layers, which an interface's own atoms can lie on either side of. Added atoms follow the last. A change is an atom's binding energy with the defect, less its own in the clean stack. Places in Å count from the defect's centre, with z across the layers.", "mean_lines_of_the_clean_stack": [{"line": "Mo 3d", "layer": "electrode", "inner_atoms": 16, "of_which_a_hole_counts_in_the_mean": 1, "shift_eV": "the zero", "Mo 3d₅/₂ binding energy from the Fermi level, eV": {"r²SCAN": 228.07, "LAK": 228.12, "PBEsol": 228.13}, "standard_deviation_of_their_initial_state_shifts_in_PBEsol_eV": 0.02}, {"line": "Si 2p", "layer": "amorphous SiO₂", "inner_atoms": 18, "of_which_a_hole_counts_in_the_mean": 3, "shift_eV": "the zero", "standard_deviation_of_their_initial_state_shifts_in_PBEsol_eV": 0.18, "part of the line that is screening by the other layers, in the continuum model, eV": -0.5}, {"line": "O 1s", "layer": "amorphous SiO₂", "inner_atoms": 30, "of_which_a_hole_counts_in_the_mean": 3, "shift_eV": "the zero", "O 1s binding energy from the Fermi level, eV": {"r²SCAN": 532.41, "LAK": 532.46, "PBEsol": 532.4}, "standard_deviation_of_their_initial_state_shifts_in_PBEsol_eV": 0.21, "part of the line that is screening by the other layers, in the continuum model, eV": -0.65}], "the_same_atoms_in_the_clean_stack": [{"atom": "Mo72", "place": "in the electrode's outer plane at interface 1", "bonds_angstrom": {"O193": 2.169, "Mo68": 2.56, "Si161": 2.62, "Mo73": 2.67, "Mo79": 2.738, "Mo55": 2.756, "Mo60": 2.775, "Mo76": 2.941, "Mo56": 3.092, "Mo75": 3.182, "Mo77": 3.222, "Mo59": 3.272}, "bader_charge": 0.34, "Mo 3d shift, eV": {"r²SCAN": -0.06, "LAK": -0.08, "PBEsol": -0.05}, "parts_of_PBEsol's_shift_eV": {"initial_state": 0.02, "final_state": -0.07}, "Mo 3d₅/₂ binding energy from the Fermi level, eV": {"r²SCAN": 228.01, "LAK": 228.04, "PBEsol": 228.07}}, {"atom": "Si175", "place": "3.2 Å into the amorphous SiO₂ from the electrode's outer plane at interface 1", "bonds_angstrom": {"O190": 1.626, "O193": 1.634, "O106": 1.656, "O191": 1.675}, "bader_charge": 3.31, "Si 2p shift, eV": {"LAK": -0.8}, "parts_of_PBEsol's_shift_eV": {"initial_state": -0.16, "final_state": -0.56}, "Si 2p binding energy from the Fermi level, eV": {"r²SCAN": 102.92, "LAK": 103.07, "PBEsol": 102.71}, "its_gain_of_electrons_with_the_hole_in_r²SCAN": 0.02}, {"atom": "O190", "place": "3.3 Å into the amorphous SiO₂ from the electrode's outer plane at interface 1", "bonds_angstrom": {"Si175": 1.626, "Si161": 1.663}, "bond_angles_degrees": [123], "bader_charge": -1.67, "O 1s shift, eV": {"r²SCAN": -0.22, "LAK": -0.24, "PBEsol": -0.22}, "parts_of_PBEsol's_shift_eV": {"initial_state": 0.36, "final_state": -0.58}, "O 1s binding energy from the Fermi level, eV": {"r²SCAN": 532.19, "LAK": 532.22, "PBEsol": 532.19}, "its_gain_of_electrons_with_the_hole_in_r²SCAN": 0.0}], "with_the_defect": [{"place": "1.5 Å outside the electrode's outer plane at interface 1", "new_bonds_angstrom": {"Mo7–O154": 2.27, "Mo11–O122": 2.53, "Mo72–N211": 2.14, "Mo76–N211": 2.14, "Mo79–N211": 2.14, "Si175–N211": 1.74}, "atoms_with_a_hole": [{"atom": "N211", "which": "added", "place": "1.5 Å outside the electrode's outer plane at interface 1", "bonds_angstrom": {"Si175": 1.737, "Mo72": 2.14, "Mo76": 2.143, "Mo79": 2.144}, "bader_charge": -1.83, "N 1s binding energy from the Fermi level, eV": {"r²SCAN": 397.03, "LAK": 396.9, "PBEsol": 397.33}}, {"atom": "Mo72", "which": "bonded to the added N", "place": "in the electrode's outer plane at interface 1", "bonds_angstrom": {"N211": 2.14, "Mo68": 2.576, "Si161": 2.577, "Mo73": 2.656, "Mo60": 2.702, "Mo55": 2.725, "Mo56": 3.026, "Mo77": 3.169, "Mo75": 3.18, "Mo59": 3.195}, "bader_charge": 0.36, "Mo 3d shift, eV": {"r²SCAN": -0.22, "LAK": -0.23, "PBEsol": -0.21}, "parts_of_PBEsol's_shift_eV": {"initial_state": -0.19, "final_state": -0.02}, "Mo 3d₅/₂ binding energy from the Fermi level, eV": {"r²SCAN": 227.85, "LAK": 227.89, "PBEsol": 227.91}, "change_eV": {"r²SCAN": -0.16, "LAK": -0.14, "PBEsol": -0.16}, "parts_of_PBEsol's_change_eV": {"initial_state": -0.21, "final_state": 0.05}}, {"atom": "Si175", "which": "bonded to the added N", "place": "3.0 Å into the amorphous SiO₂ from the electrode's outer plane at interface 1", "bonds_angstrom": {"O190": 1.642, "O106": 1.666, "O191": 1.699, "N211": 1.737}, "bader_charge": 3.26, "parts_of_PBEsol's_shift_eV": {"initial_state": -0.21, "final_state": -0.83}, "Si 2p binding energy from the Fermi level, eV": {"r²SCAN": 102.57, "LAK": 102.7, "PBEsol": 102.39}, "its_gain_of_electrons_with_the_hole_in_r²SCAN": 0.03, "change_eV": {"r²SCAN": -0.35, "LAK": -0.36, "PBEsol": -0.32}, "parts_of_PBEsol's_change_eV": {"initial_state": -0.04, "final_state": -0.28}}, {"atom": "O190", "which": "2.8 Å from the defect's centre", "place": "3.2 Å into the amorphous SiO₂ from the electrode's outer plane at interface 1", "bonds_angstrom": {"Si175": 1.642, "Si161": 1.655}, "bond_angles_degrees": [123], "bader_charge": -1.68, "O 1s shift, eV": {"r²SCAN": -0.52, "LAK": -0.54, "PBEsol": -0.5}, "parts_of_PBEsol's_shift_eV": {"initial_state": 0.19, "final_state": -0.69}, "O 1s binding energy from the Fermi level, eV": {"r²SCAN": 531.89, "LAK": 531.92, "PBEsol": 531.9}, "its_gain_of_electrons_with_the_hole_in_r²SCAN": -0.01, "change_eV": {"r²SCAN": -0.3, "LAK": -0.3, "PBEsol": -0.28}, "parts_of_PBEsol's_change_eV": {"initial_state": -0.17, "final_state": -0.11}}], "near_atoms_angstrom": {"N211": [0.0, 0.0, 0.0], "Si175": [0.18, 0.8, 1.53], "Mo72": [-1.06, 1.19, -1.43], "Mo76": [-0.65, -1.56, -1.32], "Mo79": [1.62, 0.44, -1.34], "O191": [1.81, 1.25, 1.68], "O190": [-0.96, 1.95, 1.78], "O106": [0.37, -0.06, 2.95], "Si161": [-1.97, 2.5, 0.59], "Mo80": [2.04, -2.35, -1.45], "Si150": [2.01, 0.14, 2.93], "Mo59": [0.49, -0.64, -3.55], "O152": [2.52, -1.29, 2.4], "Mo77": [-3.25, -1.1, -1.51], "Mo75": [1.44, 3.16, -1.51], "O165": [3.55, -2.12, 0.11], "Mo60": [-2.15, 0.01, -3.6]}, "PBEsol's initial-state changes of the near atoms' lines, with no hole, eV": {"Si175 2p": -0.04, "Mo72 3d": -0.21, "Mo76 3d": 0.33, "Mo79 3d": 0.04, "O191 1s": -0.03, "O190 1s": -0.17, "O106 1s": -0.11, "Si161 2p": -0.08, "Mo80 3d": 0.0, "Si150 2p": -0.1, "Mo59 3d": 0.03, "O152 1s": -0.14, "Mo77 3d": -0.01, "Mo75 3d": 0.04, "O165 1s": -0.07, "Mo60 3d": 0.01}}], "agreement_of_the_functionals_on_the_changes": {"margin": 0.1, "all methods": {"on_each_atom's_sign": {"agree": 3, "disagree": 0}, "on_each_pair's_order": {"agree": 2, "disagree": 0, "too_close_to_tell": 1}}, "LAK against r²SCAN": {"on_each_atom's_sign": {"agree": 3, "disagree": 0}, "on_each_pair's_order": {"agree": 2, "disagree": 0, "too_close_to_tell": 1}, "mean_difference": 0.00333, "mean_absolute_difference_as_percent_of_the_mean_size": 3.7, "mean_absolute_difference_in_changes_between_atoms_as_percent_of_their_mean_size": 15.8}, "PBEsol against r²SCAN": {"on_each_atom's_sign": {"agree": 3, "disagree": 0}, "on_each_pair's_order": {"agree": 2, "disagree": 0, "too_close_to_tell": 1}, "mean_difference": 0.0167, "mean_absolute_difference_as_percent_of_the_mean_size": 6.2, "mean_absolute_difference_in_changes_between_atoms_as_percent_of_their_mean_size": 15.8}}, "median minutes for one hole on 32 CPUs, with each functional starting from the last one's orbitals": {"PBEsol": 9.8, "r²SCAN": 5.7, "LAK": 5.9}, "run_times": ["single points of the ground state in VASP, in PBEsol, then r²SCAN, then LAK, 2 runs (210 atoms): 1,301 to 1,522 s each on 32 vCPUs (AMD EPYC, Intel Xeon).", "single points with a core hole in VASP, in PBEsol, then r²SCAN, then LAK, 14 runs (210 atoms): 772 to 1,690 s each on 32 vCPUs (AMD EPYC, Intel Xeon)."]}